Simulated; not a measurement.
{"series": "On β-ZrF₄(100) with one added ZrF₄ unit, AlL₃ hands one L to one Zr atom, and leaves with one of the surface's halogen atoms", "what_changes": "the ligand L", "about": "These values are gathered from the members' own records, and the series may have further members that aren't given here. A pair of members is compared in the methods that have both. The methods disagree on it if two put it in opposite orders, each by more than any stated margin, and it's otherwise too close to tell if one is within that margin. Signs are counted likewise. A percentage is null where the mean size is within the margin. Agreement between methods doesn't show that they're right.", "quantities": [{"quantity": "the largest rise on the whole way from the reactants to the products, any desorption included, in eV", "methods_and_checks": ["A model of a step in thermal atomic layer etching. Materials and reagents are varied systematically, so this pair needn't be a known or workable etch. A star marks what is bound to the surface. Each gas is the one written molecule, though some would condense or form dimers, as those of Al and Ga do strongly. Plane-wave PAW DFT on slabs in the DFT code, with no zero-point terms. A learned potential proposed the structures, r²SCAN+rVV10 converged them, and any other method is a single point on those. This sort missed our check against the temperatures at which chlorosilanes begin to exchange Cl for F on fluoride powders, which tests only an order. Over 14 cases, the path's highest point over the free reagent in r²SCAN+rVV10 put 16 of 22 like pairs (73%) in the measured order, where the mark was 75% and chance gives 50%. No other reagent or sort of surface was tested. Si(CH₃)₄, which doesn't react, lay above SiCl₄ on 5 of the 5 fluorides that have both values, where the mark was 5 of 6. No single step's measured barrier was found. RPBE has no dispersion term, so can put a state that dispersion binds, as it does a large adsorbed molecule, far too high. The methods' agreement is therefore also counted without it. A search with twice the effort and another seed led DFT to a highest saddle or a product over 0.1 eV lower in 8 of 28 repeated cases (by up to 1.19 eV), and to another sort of outcome in 3. On bare oxides alone, it found a lower one in 4 of 7. "], "members": [{"member": "CH₃", "note": "F* + Al(CH₃)₃ → CH₃* + AlF(CH₃)₂. Al goes to a terminal F of the same Zr atom. The Al–F bond is already made at the path's start, and its forming may have a barrier. In r²SCAN+rVV10 this path's own products lie 1.3 eV above the saddle. Its starting surface lies 0.1 eV above its lowest form. In r²SCAN+rVV10 it is the leaving molecule's desorption (with any later settling of the surface), after the exchange, from the most strongly bound state that was found, into which no path was calculated. Along the path alone it's 2.10 eV. ", "r²SCAN+rVV10": 2.46, "HSE06-D3(BJ)": 2.37, "rev-vdW-DF2": 2.03, "RPBE": 1.01, "ωB97M-V": 2.44}, {"member": "Cl", "note": "F* + AlCl₃ → Cl* + AlFCl₂. Al goes to a bridging F of the same Zr atom. In r²SCAN+rVV10 this path's own products lie 1.3 eV above the saddle. Its starting surface lies 0.1 eV above its lowest form. In r²SCAN+rVV10 it is the leaving molecule's desorption (with any later settling of the surface), after the exchange, from the most strongly bound state that was found, into which no path was calculated. Along the path alone it's 2.06 eV. ", "r²SCAN+rVV10": 2.53, "HSE06-D3(BJ)": 2.43, "rev-vdW-DF2": 2.03, "RPBE": 0.94, "ωB97M-V": 2.47}], "agreement": {"margin": 0.03, "all methods but RPBE": {"on_each_member's_sign": {"agree": 2, "disagree": 0}, "on_each_pair's_order": {"agree": 0, "disagree": 0, "too_close_to_tell": 1}}, "all methods": {"on_each_member's_sign": {"agree": 2, "disagree": 0}, "on_each_pair's_order": {"agree": 0, "disagree": 1}}, "HSE06-D3(BJ) against r²SCAN+rVV10": {"on_each_member's_sign": {"agree": 2, "disagree": 0}, "on_each_pair's_order": {"agree": 1, "disagree": 0}, "mean_difference": -0.095, "mean_absolute_difference_as_percent_of_the_mean_size": 3.8, "mean_absolute_difference_in_changes_between_members_as_percent_of_their_mean_size": 14.3}, "rev-vdW-DF2 against r²SCAN+rVV10": {"on_each_member's_sign": {"agree": 2, "disagree": 0}, "on_each_pair's_order": {"agree": 0, "disagree": 0, "too_close_to_tell": 1}, "mean_difference": -0.465, "mean_absolute_difference_as_percent_of_the_mean_size": 18.6, "mean_absolute_difference_in_changes_between_members_as_percent_of_their_mean_size": 100.0}, "ωB97M-V against r²SCAN+rVV10": {"on_each_member's_sign": {"agree": 2, "disagree": 0}, "on_each_pair's_order": {"agree": 0, "disagree": 0, "too_close_to_tell": 1}, "mean_difference": -0.04, "mean_absolute_difference_as_percent_of_the_mean_size": 1.6, "mean_absolute_difference_in_changes_between_members_as_percent_of_their_mean_size": 57.1}, "RPBE against r²SCAN+rVV10": {"on_each_member's_sign": {"agree": 2, "disagree": 0}, "on_each_pair's_order": {"agree": 0, "disagree": 1}, "mean_difference": -1.52, "mean_absolute_difference_as_percent_of_the_mean_size": 60.9, "mean_absolute_difference_in_changes_between_members_as_percent_of_their_mean_size": 200.0}}}, {"quantity": "the saddle's energy from the gas, in eV", "methods_and_checks": ["A model of a step in thermal atomic layer etching. Materials and reagents are varied systematically, so this pair needn't be a known or workable etch. A star marks what is bound to the surface. Each gas is the one written molecule, though some would condense or form dimers, as those of Al and Ga do strongly. Plane-wave PAW DFT on slabs in the DFT code, with no zero-point terms. A learned potential proposed the structures, r²SCAN+rVV10 converged them, and any other method is a single point on those. This sort missed our check against the temperatures at which chlorosilanes begin to exchange Cl for F on fluoride powders, which tests only an order. Over 14 cases, the path's highest point over the free reagent in r²SCAN+rVV10 put 16 of 22 like pairs (73%) in the measured order, where the mark was 75% and chance gives 50%. No other reagent or sort of surface was tested. Si(CH₃)₄, which doesn't react, lay above SiCl₄ on 5 of the 5 fluorides that have both values, where the mark was 5 of 6. No single step's measured barrier was found. RPBE has no dispersion term, so can put a state that dispersion binds, as it does a large adsorbed molecule, far too high. The methods' agreement is therefore also counted without it. A search with twice the effort and another seed led DFT to a highest saddle or a product over 0.1 eV lower in 8 of 28 repeated cases (by up to 1.19 eV), and to another sort of outcome in 3. On bare oxides alone, it found a lower one in 4 of 7. "], "members": [{"member": "CH₃", "note": "F* + Al(CH₃)₃ → CH₃* + AlF(CH₃)₂. Al goes to a terminal F of the same Zr atom. The Al–F bond is already made at the path's start, and its forming may have a barrier. In r²SCAN+rVV10 this path's own products lie 1.3 eV above the saddle. Its starting surface lies 0.1 eV above its lowest form.", "r²SCAN+rVV10": -1.06, "HSE06-D3(BJ)": -1.03, "rev-vdW-DF2": -0.83, "RPBE": -0.09, "ωB97M-V": -1.06}, {"member": "Cl", "note": "F* + AlCl₃ → Cl* + AlFCl₂. Al goes to a bridging F of the same Zr atom. In r²SCAN+rVV10 this path's own products lie 1.3 eV above the saddle. Its starting surface lies 0.1 eV above its lowest form.", "r²SCAN+rVV10": -1.22, "HSE06-D3(BJ)": -1.05, "rev-vdW-DF2": -0.74, "RPBE": 0.76, "ωB97M-V": -1.12}], "agreement": {"margin": 0.03, "all methods but RPBE": {"on_each_member's_sign": {"agree": 2, "disagree": 0}, "on_each_pair's_order": {"agree": 0, "disagree": 1}}, "all methods": {"on_each_member's_sign": {"agree": 1, "disagree": 1}, "on_each_pair's_order": {"agree": 0, "disagree": 1}}, "HSE06-D3(BJ) against r²SCAN+rVV10": {"on_each_member's_sign": {"agree": 2, "disagree": 0}, "on_each_pair's_order": {"agree": 0, "disagree": 0, "too_close_to_tell": 1}, "mean_difference": 0.1, "mean_absolute_difference_as_percent_of_the_mean_size": 8.8, "mean_absolute_difference_in_changes_between_members_as_percent_of_their_mean_size": 87.5}, "rev-vdW-DF2 against r²SCAN+rVV10": {"on_each_member's_sign": {"agree": 2, "disagree": 0}, "on_each_pair's_order": {"agree": 0, "disagree": 1}, "mean_difference": 0.355, "mean_absolute_difference_as_percent_of_the_mean_size": 31.1, "mean_absolute_difference_in_changes_between_members_as_percent_of_their_mean_size": 156.2}, "ωB97M-V against r²SCAN+rVV10": {"on_each_member's_sign": {"agree": 2, "disagree": 0}, "on_each_pair's_order": {"agree": 1, "disagree": 0}, "mean_difference": 0.05, "mean_absolute_difference_as_percent_of_the_mean_size": 4.4, "mean_absolute_difference_in_changes_between_members_as_percent_of_their_mean_size": 62.5}, "RPBE against r²SCAN+rVV10": {"on_each_member's_sign": {"agree": 1, "disagree": 1}, "on_each_pair's_order": {"agree": 0, "disagree": 1}, "mean_difference": 1.48, "mean_absolute_difference_as_percent_of_the_mean_size": 129.4, "mean_absolute_difference_in_changes_between_members_as_percent_of_their_mean_size": 631.3}}}, {"quantity": "the adsorption energy, in eV", "methods_and_checks": ["A model of a step in thermal atomic layer etching. Materials and reagents are varied systematically, so this pair needn't be a known or workable etch. A star marks what is bound to the surface. Each gas is the one written molecule, though some would condense or form dimers, as those of Al and Ga do strongly. Plane-wave PAW DFT on slabs in the DFT code, with no zero-point terms. A learned potential proposed the structures, r²SCAN+rVV10 converged them, and any other method is a single point on those. This sort missed our check against the temperatures at which chlorosilanes begin to exchange Cl for F on fluoride powders, which tests only an order. Over 14 cases, the path's highest point over the free reagent in r²SCAN+rVV10 put 16 of 22 like pairs (73%) in the measured order, where the mark was 75% and chance gives 50%. No other reagent or sort of surface was tested. Si(CH₃)₄, which doesn't react, lay above SiCl₄ on 5 of the 5 fluorides that have both values, where the mark was 5 of 6. No single step's measured barrier was found. RPBE has no dispersion term, so can put a state that dispersion binds, as it does a large adsorbed molecule, far too high. The methods' agreement is therefore also counted without it. A search with twice the effort and another seed led DFT to a highest saddle or a product over 0.1 eV lower in 8 of 28 repeated cases (by up to 1.19 eV), and to another sort of outcome in 3. On bare oxides alone, it found a lower one in 4 of 7. "], "members": [{"member": "CH₃", "note": "F* + Al(CH₃)₃ → CH₃* + AlF(CH₃)₂. The gas is bound as an adduct, by its Al to the surface's F. Its starting surface lies 0.1 eV above its lowest form. In the adsorbed complex, from which the barrier counts, the gas is bonded to Zr25 and F143 and not to the reacting site. In r²SCAN+rVV10 0.12 eV of the barrier (28%) is its move from there to the path's start. Its bridging Al–C bond is already 17% longer than in the gas, and on the matching slab of Hf that pose makes the exchange as DFT relaxes it.", "r²SCAN+rVV10": -1.5, "HSE06-D3(BJ)": -1.41, "rev-vdW-DF2": -1.13, "RPBE": 0.07, "ωB97M-V": -1.45}, {"member": "Cl", "note": "F* + AlCl₃ → Cl* + AlFCl₂. The gas is bound as an adduct, by its Al to the surface's F. Its starting surface lies 0.1 eV above its lowest form.", "r²SCAN+rVV10": -1.99, "HSE06-D3(BJ)": -1.85, "rev-vdW-DF2": -1.52, "RPBE": -0.18, "ωB97M-V": -1.97}], "agreement": {"margin": 0.03, "all methods but RPBE": {"on_each_member's_sign": {"agree": 2, "disagree": 0}, "on_each_pair's_order": {"agree": 1, "disagree": 0}}, "all methods": {"on_each_member's_sign": {"agree": 1, "disagree": 1}, "on_each_pair's_order": {"agree": 1, "disagree": 0}}, "HSE06-D3(BJ) against r²SCAN+rVV10": {"on_each_member's_sign": {"agree": 2, "disagree": 0}, "on_each_pair's_order": {"agree": 1, "disagree": 0}, "mean_difference": 0.115, "mean_absolute_difference_as_percent_of_the_mean_size": 6.6, "mean_absolute_difference_in_changes_between_members_as_percent_of_their_mean_size": 10.2}, "rev-vdW-DF2 against r²SCAN+rVV10": {"on_each_member's_sign": {"agree": 2, "disagree": 0}, "on_each_pair's_order": {"agree": 1, "disagree": 0}, "mean_difference": 0.42, "mean_absolute_difference_as_percent_of_the_mean_size": 24.1, "mean_absolute_difference_in_changes_between_members_as_percent_of_their_mean_size": 20.4}, "ωB97M-V against r²SCAN+rVV10": {"on_each_member's_sign": {"agree": 2, "disagree": 0}, "on_each_pair's_order": {"agree": 1, "disagree": 0}, "mean_difference": 0.035, "mean_absolute_difference_as_percent_of_the_mean_size": 2.0, "mean_absolute_difference_in_changes_between_members_as_percent_of_their_mean_size": 6.1}, "RPBE against r²SCAN+rVV10": {"on_each_member's_sign": {"agree": 1, "disagree": 1}, "on_each_pair's_order": {"agree": 1, "disagree": 0}, "mean_difference": 1.69, "mean_absolute_difference_as_percent_of_the_mean_size": 96.8, "mean_absolute_difference_in_changes_between_members_as_percent_of_their_mean_size": 49.0}}}, {"quantity": "the reaction energy, in eV", "methods_and_checks": ["A model of a step in thermal atomic layer etching. Materials and reagents are varied systematically, so this pair needn't be a known or workable etch. A star marks what is bound to the surface. Each gas is the one written molecule, though some would condense or form dimers, as those of Al and Ga do strongly. Plane-wave PAW DFT on slabs in the DFT code, with no zero-point terms. A learned potential proposed the structures, r²SCAN+rVV10 converged them, and any other method is a single point on those. This sort missed our check against the temperatures at which chlorosilanes begin to exchange Cl for F on fluoride powders, which tests only an order. Over 14 cases, the path's highest point over the free reagent in r²SCAN+rVV10 put 16 of 22 like pairs (73%) in the measured order, where the mark was 75% and chance gives 50%. No other reagent or sort of surface was tested. Si(CH₃)₄, which doesn't react, lay above SiCl₄ on 5 of the 5 fluorides that have both values, where the mark was 5 of 6. No single step's measured barrier was found. RPBE has no dispersion term, so can put a state that dispersion binds, as it does a large adsorbed molecule, far too high. The methods' agreement is therefore also counted without it. A search with twice the effort and another seed led DFT to a highest saddle or a product over 0.1 eV lower in 8 of 28 repeated cases (by up to 1.19 eV), and to another sort of outcome in 3. On bare oxides alone, it found a lower one in 4 of 7. "], "members": [{"member": "CH₃", "note": "F* + Al(CH₃)₃ → CH₃* + AlF(CH₃)₂. The surfaces before and after are each in the lowest form that was found with the ligand on that atom, and not the path's own. Any moves count from a rebuilt surface, 0.06 eV below the prepared one in r²SCAN+rVV10, in which the Zr atom has 6 F as neighbours. r²SCAN+rVV10 chose those forms, and in rev-vdW-DF2, RPBE and HSE06-D3(BJ) the path's own starting surface is lower.", "r²SCAN+rVV10": 0.3, "rev-vdW-DF2": 0.14, "RPBE": -0.33, "HSE06-D3(BJ)": 0.11, "ωB97M-V": 0.34}, {"member": "Cl", "note": "F* + AlCl₃ → Cl* + AlFCl₂. The surfaces before and after are each in the lowest form that was found with the ligand on that atom, and not the path's own. Any moves count from a rebuilt surface, 0.06 eV below the prepared one in r²SCAN+rVV10, in which the Zr atom has 6 F as neighbours. r²SCAN+rVV10 chose those forms, and in rev-vdW-DF2, RPBE and HSE06-D3(BJ) the path's own starting surface is lower, and in rev-vdW-DF2, RPBE and HSE06-D3(BJ) the path's own product is lower.", "r²SCAN+rVV10": 0.02, "rev-vdW-DF2": 0.03, "RPBE": 0.11, "HSE06-D3(BJ)": 0.03, "ωB97M-V": 0.05}], "agreement": {"margin": 0.03, "all methods but RPBE": {"on_each_member's_sign": {"agree": 1, "disagree": 0, "too_close_to_tell": 1}, "on_each_pair's_order": {"agree": 1, "disagree": 0}}, "all methods": {"on_each_member's_sign": {"agree": 0, "disagree": 1, "too_close_to_tell": 1}, "on_each_pair's_order": {"agree": 0, "disagree": 1}}, "rev-vdW-DF2 against r²SCAN+rVV10": {"on_each_member's_sign": {"agree": 1, "disagree": 0, "too_close_to_tell": 1}, "on_each_pair's_order": {"agree": 1, "disagree": 0}, "mean_difference": -0.075, "mean_absolute_difference_as_percent_of_the_mean_size": 53.1, "mean_absolute_difference_in_changes_between_members_as_percent_of_their_mean_size": 60.7}, "HSE06-D3(BJ) against r²SCAN+rVV10": {"on_each_member's_sign": {"agree": 1, "disagree": 0, "too_close_to_tell": 1}, "on_each_pair's_order": {"agree": 1, "disagree": 0}, "mean_difference": -0.09, "mean_absolute_difference_as_percent_of_the_mean_size": 62.5, "mean_absolute_difference_in_changes_between_members_as_percent_of_their_mean_size": 71.4}, "ωB97M-V against r²SCAN+rVV10": {"on_each_member's_sign": {"agree": 1, "disagree": 0, "too_close_to_tell": 1}, "on_each_pair's_order": {"agree": 1, "disagree": 0}, "mean_difference": 0.035, "mean_absolute_difference_as_percent_of_the_mean_size": 21.9, "mean_absolute_difference_in_changes_between_members_as_percent_of_their_mean_size": 3.6}, "RPBE against r²SCAN+rVV10": {"on_each_member's_sign": {"agree": 0, "disagree": 1, "too_close_to_tell": 1}, "on_each_pair's_order": {"agree": 0, "disagree": 1}, "mean_difference": -0.27, "mean_absolute_difference_as_percent_of_the_mean_size": 225.0, "mean_absolute_difference_in_changes_between_members_as_percent_of_their_mean_size": 257.1}}}]}